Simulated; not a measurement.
{"formula": "Ca2PdGe", "space_group": "Amm2", "property": "band gap", "method": {"name": "HSE06, without phonons or spin–orbit coupling", "program": "dft", "known_error": "In our tests HSE06 closed several narrow gaps, of up to 0.3 eV, and an optical one of 0.75 eV. A zero can also be false where the real crystal has a lower symmetry."}, "values": {"band_gap_eV": 0.0}, "structure": {"cell": {"a": 4.481, "b": 4.489, "c": 10}, "sites": [["Ca", "2a", 0, 0, 0], ["Ca", "2b", 0.5, 0, 0.2882], ["Pd", "2a", 0, 0, 0.6982], ["Ge", "2b", 0.5, 0, 0.5923]], "relaxed_in": "r²SCAN", "starting_structure": "a guess, made by putting other elements into a known structure and scaling its cell"}, "ground_state": {"method": "r²SCAN", "program": "dft", "energy_above_hull_meV_per_atom": 79, "band_gap_eV": 0.0, "magnetic_order": "none"}, "run_times": {"this_property": ["HSE06 single point with band energies (4 atoms, 162 k-points, bands at 12 k-points): 19 s on 16 vCPUs (AMD EPYC)."]}}